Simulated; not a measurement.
{"formula": "Th2N2Te", "space_group": "I4/mmm", "property": "surface energy and band edges", "of": {"face": "(1 0 1)", "termination": "Th, with N at 0.34 Å beneath it as cut"}, "method": {"name": "r²SCAN on a slab, with HSE06 for the band edges that are marked so", "program": "dft", "known_error": "In our tests on ten faces, ionisation energies were on average 0.4 eV off in HSE06 and 0.8 in r²SCAN, and up to 1.1 and 1.7 too low (MgO), and seven faces' affinities 0.3 and 0.4 eV off on average, and up to 0.9 and 1.2; the surface energy is untested."}, "notes": ["The cut breaks 14.1 Th–Te (3.61 Å) and 7.1 Th–N (2.35 Å) bonds per nm², for the two new faces together.", "The slab is bare and stoichiometric. A learned potential (PET-OMat) chose its cut and starting positions, from which r²SCAN relaxed it, with its middle held. A reconstruction may have been missed.", "The remaining notes are on the crystal's structure and ground state.", "The gap in r²SCAN is typically 20 to 30% too narrow, by our tests.", "With spin–orbit coupling a gap in r²SCAN is usually too narrow, so it needn't be nearer the real one than the gap without."], "caution": "Some of these results are doubtful; see the notes after them.", "values": {"surface_energy_J_per_m2": 1.1, "ionisation_energy_eV": 3.05, "electron_affinity_eV": 1.02, "ionisation_energy_hse06_eV": 3.25, "electron_affinity_hse06_eV": 0.9, "gap_at_face_eV": 2.04, "tensile_surface_stress_averaged_over_directions_N_per_m": 0.8, "outer_atoms_move_out_from_slab_middle_A": {"Th": -0.2}}, "structure": {"cell": {"a": 4.103, "c": 13.177}, "sites": [["Th", "4e", 0, 0, 0.3364], ["N", "4d", 0, 0.5, 0.25], ["Te", "2a", 0, 0, 0]], "relaxed_in": "r²SCAN", "starting_structure": "a measured one from the Crystallography Open Database", "slab": {"atoms": 30, "thickness_A": 23.5, "surface_cell": {"a": 4.1, "b": 7.2, "gamma": 106.6}}}, "ground_state": {"method": "r²SCAN", "program": "dft", "energy_above_hull_meV_per_atom": 0, "magnetic_order": "none"}, "notes_on_the_results": {"notes": ["The values leave out spin–orbit coupling, which takes the crystal's gap from 2.04 to 1.76 eV, and can move both band edges.", "Another cut of this face, which the learned potential puts about as low or lower, wasn't calculated to the end or failed a check."]}, "run_times": {"this_property": ["The learned potential PET-OMat, first guess at the structure, which DFT may not use (5 atoms): 15 s on 4 vCPUs (AMD EPYC).", "The learned potential PET-OMat, screening and relaxations of candidate slabs, 3 runs (at most 128 atoms): from 26 s (1 face) to 2.1 min (12 faces) on 16 vCPUs (AMD EPYC), summing to 3.4 min.", "r²SCAN relaxation in a fixed cell, 2 runs (cell with vacuum): 22 s (20 atoms, 9 k-points, 6 steps) and 38 s (25 atoms, 8 k-points, 5 steps) on 4 vCPUs (Intel Xeon 6975P-C).", "r²SCAN single point, 4 runs: from 5 s (5 atoms, 135 k-points) to 30 s (25 atoms, 15 k-points, cell with vacuum) on 4 vCPUs, summing to 59 s.", "r²SCAN relaxation in a fixed cell, 5 runs (cell with vacuum): from 16 s (30 atoms, 9 k-points, 5 steps) to 34 s (40 atoms, 6 k-points, 6 steps) on 16 vCPUs (AMD EPYC), summing to 1.9 min.", "r²SCAN single point, 7 runs: from 8 s (5 atoms, 105 k-points) to 50 s (30 atoms, 16 k-points, cell with vacuum) on 4 vCPUs (AMD EPYC), summing to 2.8 min.", "r²SCAN single point, 3 runs (cell with vacuum): from 15 s (30 atoms, 15 k-points) to 24 s (40 atoms, 9 k-points) on 16 vCPUs (AMD EPYC), summing to 63 s.", "r²SCAN single point with band energies, 3 runs (cell with vacuum): from 37 s (30 atoms, 15 k-points, bands at 32 k-points) to 41 s (30 atoms, 16 k-points, bands at 28 k-points) on 16 vCPUs (AMD EPYC), summing to 2.0 min.", "r²SCAN single point with band energies, 2 runs (5 atoms, bands at 1 k-point): 6 s (147 k-points) and 6 s (75 k-points) on 4 vCPUs (AMD EPYC).", "HSE06 single point with band energies (5 atoms, 147 k-points, bands at 1 k-point): 13 s on 16 vCPUs (AMD EPYC).", "HSE06 single point, 3 runs (cell with vacuum): from 27 s (20 atoms, 9 k-points) to 48 s (25 atoms, 6 k-points) on 16 vCPUs (AMD EPYC), summing to 1.8 min.", "Together these used 3.1 vCPU-hours.", "These runs were for 4 cuts of its faces together."]}}